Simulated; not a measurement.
{"formula": "Ba3Ag2Ga9", "space_group": "Immm", "property": "optical response and colour of a metal", "method": {"name": "r²SCAN", "program": "dft", "known_error": "In our tests on 21 metals, its reflectance near 633 nm missed the measured one by 4 percentage points in the median, but by 19 to 28 in copper, TiN and AuAl₂, and in an earlier test by 38 in VN."}, "notes": ["The spectrum is that of independent particles, without local fields or spin–orbit coupling. The free electrons' damping isn't calculated, but taken as 0.1 eV. The transitions between bands are smeared by 0.1 eV, and their lifetimes, which would smooth peaks and dips, are left out.", "A reflectance is a flat surface's at normal incidence, and the colour is that of its mirror reflection in daylight. They and ε are means over polarisations. The film is free-standing and has that mean ε, and the sunlight is AM1.5G. The sphere is far smaller than the wavelength, and a value for a range is a mean over photon energy.", "The lowest plasmon is taken as the first energy at which ε₁ rises through zero with an ε₂ under 2, or under 5 if that zero is sharp. The strongest peak of energy loss can lie far higher. Over 8 eV ε₁ often grazes zero, so the plasmon can be many eV wide, and another zero could have counted. Its energy hasn't been tested against measurement."], "values": {"unscreened_plasma_energy_of_free_electrons_eV": 3.25, "least_unscreened_plasma_energy_over_polarisations_eV": 2.82, "polarisation_of_plasmon_and_onset": "along a", "lowest_plasmon_eV": 11.49, "interband_onset_eV": null, "reflectance_percent": {"450 nm": 60, "550 nm": 61, "633 nm": 60, "650 nm": 60}, "permittivity_at_633_nm": {"ε1": -2.6, "ε2": 27}, "interband_ε2": {"0.5 eV": 62, "0.75 eV": 42, "1 eV": 36, "1.25 eV": 34, "1.5 eV": 28, "2 eV": 26, "3 eV": 14, "5 eV": 4.9}, "plasmonic_quality_−ε1/ε2_at_633_nm": 0.1, "colour_CIELAB": {"L*": 82, "a*": -1, "b*": 1, "C*": 1}, "sunlight_absorbed_by_an_opaque_piece_percent": 39, "daylight_through_a_10_nm_film_percent": 18, "width_of_hyperbolic_range_eV": 0.0, "absorption_of_a_small_sphere_in_water_um2_per_um3": {"400 to 700 nm": 13, "700 to 1350 nm": 4.6}, "mean_interband_ε2_from_800_to_2500_nm": 39}, "structure": {"cell": {"a": 4.598, "b": 10.025, "c": 13.886}, "sites": [["Ba", "2a", 0, 0, 0], ["Ba", "4i", 0, 0, 0.3073], ["Ag", "4h", 0, 0.2048, 0.5], ["Ga", "2d", 0.5, 0, 0.5], ["Ga", "8l", 0, 0.2713, 0.1482], ["Ga", "8l", 0, 0.3632, 0.3377]], "relaxed_in": "r²SCAN", "starting_structure": "a calculated one from the Alexandria database"}, "ground_state": {"method": "r²SCAN", "program": "dft", "energy_above_hull_meV_per_atom": 94, "magnetic_order": "none"}, "notes_on_the_results": {"notes": ["The free electrons' plasma energy is 3.25 eV (3.5 along a, 2.8 along b and 3.4 along c). The plasmon is given for light polarised along a, where the crystal conducts best. That polarisation's ε₁ first rises through zero at 1.77 eV, but with an ε₂ of 23 that is too damped to count as a plasmon. The lowest zero that is sharp, or has little loss, is the plasmon at 11.49 eV.", "For light polarised along a, the ε₂ of the transitions between bands is already over 1 at 0.3 eV, the lowest energy that is looked at, so no onset is given. A clear window, in which it stays under 1 just above the plasmon, is looked for only where the plasmon lies under 5 eV.", "At 633 nm, by axis, ε is 2.3 + 23i along a, −10 + 29i along b and 0.02 + 30i along c. Depending on the polarisation, it reflects 55% along a, 66% along b and 60% along c, a contrast of 12 points by the unrounded values.", "The absorption of a small sphere of it in water has no strong, clear peak between 0.5 and 5 eV, but rises to 110 μm² per μm³ by 5 eV. The sphere's plasmon needs ε₁ near −3.5 and a small ε₂.", "From 0.50 eV to 2.19 eV, ε₁ is negative for one polarisation and positive for another. But to count as hyperbolic it has to be larger in size than ε₂ in both, and no such range is 0.05 eV wide. Within that stretch it comes nearest at 0.88 eV, where ε is −6.1 + 37i along a, 11 + 46i along b and −7.2 + 31i along c."]}, "run_times": {"this_property": ["r²SCAN single point with independent-particle optics (14 atoms, 288 k-points, 144-point k-mesh for the optics, 199 bands, k·p interpolation between the k-points): 34 s on 16 vCPUs (AMD EPYC)."]}}